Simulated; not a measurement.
{"material": "amorphous Ta₀.₇Ga₀.₃O₂.₂ on 4H-SiC", "family": "amorphous insulators on GaN and silicon carbide", "design": {"channel": "4H-SiC", "host": "Ta", "guest": "Ga", "share": 0.3, "nitrogen": 0}, "what": "one periodic stack of amorphous Ta₀.₇Ga₀.₃O₂.₂ and 4H-SiC(0001), with two interfaces", "formula": "Ga9Ta21C120H24O78Si120", "method": "Quenched from the melt with the learned potential PET-MAD, and partly relaxed in r²SCAN with the channel's inner planes held. The barriers use this stack's line-up, HSE06 edges for the channel, and dielectric-dependent PBE0 edges for the vibrating glass. The channel is two mirrored halves, whose backs are capped with hydrogen and face each other across a gap.", "check_against_measurements": {"summary": "Barriers for holes were compared with 18 photoemission values from three groups, mostly of simple oxides on GaN. A change of insulator within one group's values was 0.63 eV off, against 1.03 eV for predicting no change, but among the metal oxides alone it was hardly better than predicting no change. Barriers for electrons failed the same check (1.6 eV off, no better than no change), and oxynitrides, the interface's own dipole and the other properties are unchecked.", "properties": {"barrier for holes": {"bar": "missed, with an error in a change of 0.63 eV, where 0.5 was allowed and predicting no change gives 1.03", "least_change_taken_as_resolved": "0.65 eV"}}, "failed": {"barrier for electrons": "an error in a change of 1.63 eV, against a bar of 0.50 and 1.60 for predicting no change"}}, "known_limit": "Against 12 measured cases on GaN and SiC, ten of this method's conduction edges were within about 0.8 eV, as often high as low. MgO's was about 3 eV too low, and that of an oxide of Al and Ti 1.5 eV too high. So a change in the barrier for electrons between insulators was no better than predicting none.", "caveats": ["By our own rule, a cell is partly crystallised if its cations' strongest Bragg peak is over half a perfect crystal's. Glassy ones have 0.15 to 0.4 of it, and some lie between.", "The hybrid's gaps of these glasses can miss those of real films by about 2 eV either way. Silica's is 9.9 eV against a measured 8.9 (Afanas'ev and Stesmans, 2000), and MgO's barriers on GaN are 2.3 eV for holes and 0.1 for electrons, against a measured 1.2 and 2.8 (Supardan and colleagues, 2019)."], "quench_ps": 13.8, "partly_crystallised": false, "strongest_bragg_peak_of_the_cations": 0.276, "barriers_ev": {"electrons": 0.52, "holes": 2.397}, "r2scan_gap_at_one_k_point_ev": 2.585, "largest_force_left_ev_angstrom": 0.078, "structure_from_learned_potential": {"lattice_angstrom": [[9.228, 5.328, 0.0], [-9.228, 5.328, 0.0], [0.0, 0.0, 45.341]], "sites_fractional": [["Si", 0.002, 0.5028, 0.6034], ["Si", 0.1649, 0.8329, 0.6038], ["Si", 0.0046, 0.0065, 0.6049], ["Si", 0.1703, 0.3416, 0.6049], ["Si", 0.3343, 0.6699, 0.6037], ["Si", 0.3338, 0.1696, 0.6051], ["Si", 0.5062, 0.5056, 0.6053], ["Si", 0.6711, 0.8386, 0.6043], ["Si", 0.4944, 0.9989, 0.6036], ["Si", 0.6683, 0.3358, 0.604], ["Si", 0.837, 0.6713, 0.6038], ["Si", 0.834, 0.1734, 0.6055], ["C", 0.1676, 0.6682, 0.5897], ["C", 0.3305, 0.0013, 0.5901], ["C", 0.1696, 0.1735, 0.5909], ["C", 0.3385, 0.5048, 0.5909], ["C", 0.5021, 0.8356, 0.5907], ["C", 0.5019, 0.336, 0.5912], ["C", 0.6704, 0.6716, 0.5905], ["C", 0.8364, 0.0067, 0.5916], ["C", 0.6649, 0.1671, 0.5912], ["C", 0.8348, 0.5023, 0.5901], ["C", 0.0013, 0.8374, 0.5903], ["C", 0.001, 0.3357, 0.5904], ["Si", 0.1666, 0.6667, 0.5485], ["Si", 0.3325, 0.0002, 0.5488], ["Si", 0.1672, 0.168, 0.5493], ["Si", 0.3343, 0.5006, 0.5492], ["Si", 0.5003, 0.8334, 0.5489], ["Si", 0.5001, 0.3337, 0.5493], ["Si", 0.6672, 0.6675, 0.549], ["Si", 0.8341, 0.0015, 0.5494], ["Si", 0.6663, 0.1667, 0.5491], ["Si", 0.8335, 0.5004, 0.5487], ["Si", 0.0002, 0.834, 0.5489], ["Si", 0.0001, 0.3333, 0.5489], ["C", 0.1667, 0.5, 0.5351], ["C", 0.3333, 0.8333, 0.5351], ["C", 0.1667, 1.0, 0.5351], ["C", 0.3333, 0.3333, 0.5351], ["C", 0.5, 0.6667, 0.5351], ["C", 0.5, 0.1667, 0.5351], ["C", 0.6667, 0.5, 0.5351], ["C", 0.8333, 0.8333, 0.5351], ["C", 0.6667, 1.0, 0.5351], ["C", 0.8333, 0.3333, 0.5351], ["C", 0.0, 0.6667, 0.5351], ["C", 0.0, 0.1667, 0.5351], ["Si", 0.1667, 0.5, 0.4933], ["Si", 0.3333, 0.8333, 0.4933], ["Si", 0.1667, 1.0, 0.4933], ["Si", 0.3333, 0.3333, 0.4933], ["Si", 0.5, 0.6667, 0.4933], ["Si", 0.5, 0.1667, 0.4933], ["Si", 0.6667, 0.5, 0.4933], ["Si", 0.8333, 0.8333, 0.4933], ["Si", 0.6667, 1.0, 0.4933], ["Si", 0.8333, 0.3333, 0.4933], ["Si", 0.0, 0.6667, 0.4933], ["Si", 0.0, 0.1667, 0.4933], ["C", 0.1667, 0.6667, 0.4794], ["C", 0.3333, 0.0, 0.4794], ["C", 0.1667, 0.1667, 0.4794], ["C", 0.3333, 0.5, 0.4794], ["C", 0.5, 0.8333, 0.4794], ["C", 0.5, 0.3333, 0.4794], ["C", 0.6667, 0.6667, 0.4794], ["C", 0.8333, 0.0, 0.4794], ["C", 0.6667, 0.1667, 0.4794], ["C", 0.8333, 0.5, 0.4794], ["C", 0.0, 0.8333, 0.4794], ["C", 0.0, 0.3333, 0.4794], ["Si", 0.1667, 0.6667, 0.4378], ["Si", 0.3333, 0.0, 0.4378], ["Si", 0.1667, 0.1667, 0.4378], ["Si", 0.3333, 0.5, 0.4378], ["Si", 0.5, 0.8333, 0.4378], ["Si", 0.5, 0.3333, 0.4378], ["Si", 0.6667, 0.6667, 0.4378], ["Si", 0.8333, 0.0, 0.4378], ["Si", 0.6667, 0.1667, 0.4378], ["Si", 0.8333, 0.5, 0.4378], ["Si", 0.0, 0.8333, 0.4378], ["Si", 0.0, 0.3333, 0.4378], ["C", 1.0, 0.5, 0.424], ["C", 0.1667, 0.8333, 0.424], ["C", 0.0, 0.0, 0.424], ["C", 0.1667, 0.3333, 0.424], ["C", 0.3333, 0.6667, 0.424], ["C", 0.3333, 0.1667, 0.424], ["C", 0.5, 0.5, 0.424], ["C", 0.6667, 0.8333, 0.424], ["C", 0.5, 1.0, 0.424], ["C", 0.6667, 0.3333, 0.424], ["C", 0.8333, 0.6667, 0.424], ["C", 0.8333, 0.1667, 0.424], ["Si", 1.0, 0.5, 0.3823], ["Si", 0.1667, 0.8333, 0.3823], ["Si", 0.0, 0.0, 0.3823], ["Si", 0.1667, 0.3333, 0.3823], ["Si", 0.3333, 0.6667, 0.3823], ["Si", 0.3333, 0.1667, 0.3823], ["Si", 0.5, 0.5, 0.3823], ["Si", 0.6667, 0.8333, 0.3823], ["Si", 0.5, 1.0, 0.3823], ["Si", 0.6667, 0.3333, 0.3823], ["Si", 0.8333, 0.6667, 0.3823], ["Si", 0.8333, 0.1667, 0.3823], ["C", 0.1667, 0.6667, 0.3684], ["C", 0.3333, 0.0, 0.3684], ["C", 0.1667, 0.1667, 0.3684], ["C", 0.3333, 0.5, 0.3684], ["C", 0.5, 0.8333, 0.3684], ["C", 0.5, 0.3333, 0.3684], ["C", 0.6667, 0.6667, 0.3684], ["C", 0.8333, 0.0, 0.3684], ["C", 0.6667, 0.1667, 0.3684], ["C", 0.8333, 0.5, 0.3684], ["C", 0.0, 0.8333, 0.3684], ["C", 0.0, 0.3333, 0.3684], ["H", 0.1667, 0.6667, 0.3448], ["H", 0.3333, 0.0, 0.3448], ["H", 0.1667, 0.1667, 0.3448], ["H", 0.3333, 0.5, 0.3448], ["H", 0.5, 0.8333, 0.3448], ["H", 0.5, 0.3333, 0.3448], ["H", 0.6667, 0.6667, 0.3448], ["H", 0.8333, 0.0, 0.3448], ["H", 0.6667, 0.1667, 0.3448], ["H", 0.8333, 0.5, 0.3448], ["H", 0.0, 0.8333, 0.3448], ["H", 0.0, 0.3333, 0.3448], ["Si", 0.9986, 0.503, 0.0006], ["Si", 0.1642, 0.8333, 0.0015], ["Si", 0.0011, 0.0058, 0.9993], ["Si", 0.1621, 0.3374, 0.9991], ["Si", 0.3332, 0.6719, 0.9978], ["Si", 0.3291, 0.168, 0.9983], ["Si", 0.4964, 0.5053, 0.9981], ["Si", 0.6701, 0.8423, 0.0032], ["Si", 0.5008, 0.005, 0.0001], ["Si", 0.6635, 0.3336, 0.9997], ["Si", 0.8282, 0.6681, 0.9999], ["Si", 0.8331, 0.1699, 0.0016], ["C", 0.1673, 0.6682, 0.0139], ["C", 0.3318, 0.0023, 0.0135], ["C", 0.1658, 0.1712, 0.0132], ["C", 0.3305, 0.5041, 0.0126], ["C", 0.4978, 0.8359, 0.0137], ["C", 0.497, 0.3366, 0.0122], ["C", 0.6639, 0.6693, 0.014], ["C", 0.8384, 0.0068, 0.0154], ["C", 0.6663, 0.1694, 0.0147], ["C", 0.8309, 0.5026, 0.0133], ["C", 0.9972, 0.8359, 0.0133], ["C", 0.998, 0.3369, 0.0146], ["Si", 0.1674, 0.6666, 0.0555], ["Si", 0.3333, 0.0008, 0.0552], ["Si", 0.1666, 0.1677, 0.055], ["Si", 0.3328, 0.5008, 0.0547], ["Si", 0.4988, 0.8333, 0.0555], ["Si", 0.4991, 0.3339, 0.0546], ["Si", 0.6659, 0.6664, 0.0555], ["Si", 0.8351, 0.0016, 0.0563], ["Si", 0.6666, 0.1672, 0.0558], ["Si", 0.8327, 0.5003, 0.0553], ["Si", 0.9993, 0.8339, 0.0553], ["Si", 0.9998, 0.3339, 0.0558], ["C", 0.1667, 0.5, 0.0693], ["C", 0.3333, 0.8333, 0.0693], ["C", 0.1667, 1.0, 0.0693], ["C", 0.3333, 0.3333, 0.0693], ["C", 0.5, 0.6667, 0.0693], ["C", 0.5, 0.1667, 0.0693], ["C", 0.6667, 0.5, 0.0693], ["C", 0.8333, 0.8333, 0.0693], ["C", 0.6667, 1.0, 0.0693], ["C", 0.8333, 0.3333, 0.0693], ["C", 0.0, 0.6667, 0.0693], ["C", 0.0, 0.1667, 0.0693], ["Si", 0.1667, 0.5, 0.1111], ["Si", 0.3333, 0.8333, 0.1111], ["Si", 0.1667, 1.0, 0.1111], ["Si", 0.3333, 0.3333, 0.1111], ["Si", 0.5, 0.6667, 0.1111], ["Si", 0.5, 0.1667, 0.1111], ["Si", 0.6667, 0.5, 0.1111], ["Si", 0.8333, 0.8333, 0.1111], ["Si", 0.6667, 1.0, 0.1111], ["Si", 0.8333, 0.3333, 0.1111], ["Si", 0.0, 0.6667, 0.1111], ["Si", 0.0, 0.1667, 0.1111], ["C", 0.1667, 0.6667, 0.125], ["C", 0.3333, 0.0, 0.125], ["C", 0.1667, 0.1667, 0.125], ["C", 0.3333, 0.5, 0.125], ["C", 0.5, 0.8333, 0.125], ["C", 0.5, 0.3333, 0.125], ["C", 0.6667, 0.6667, 0.125], ["C", 0.8333, 0.0, 0.125], ["C", 0.6667, 0.1667, 0.125], ["C", 0.8333, 0.5, 0.125], ["C", 0.0, 0.8333, 0.125], ["C", 0.0, 0.3333, 0.125], ["Si", 0.1667, 0.6667, 0.1666], ["Si", 0.3333, 0.0, 0.1666], ["Si", 0.1667, 0.1667, 0.1666], ["Si", 0.3333, 0.5, 0.1666], ["Si", 0.5, 0.8333, 0.1666], ["Si", 0.5, 0.3333, 0.1666], ["Si", 0.6667, 0.6667, 0.1666], ["Si", 0.8333, 0.0, 0.1666], ["Si", 0.6667, 0.1667, 0.1666], ["Si", 0.8333, 0.5, 0.1666], ["Si", 0.0, 0.8333, 0.1666], ["Si", 0.0, 0.3333, 0.1666], ["C", 1.0, 0.5, 0.1804], ["C", 0.1667, 0.8333, 0.1804], ["C", 0.0, 0.0, 0.1804], ["C", 0.1667, 0.3333, 0.1804], ["C", 0.3333, 0.6667, 0.1804], ["C", 0.3333, 0.1667, 0.1804], ["C", 0.5, 0.5, 0.1804], ["C", 0.6667, 0.8333, 0.1804], ["C", 0.5, 1.0, 0.1804], ["C", 0.6667, 0.3333, 0.1804], ["C", 0.8333, 0.6667, 0.1804], ["C", 0.8333, 0.1667, 0.1804], ["Si", 1.0, 0.5, 0.2221], ["Si", 0.1667, 0.8333, 0.2221], ["Si", 0.0, 0.0, 0.2221], ["Si", 0.1667, 0.3333, 0.2221], ["Si", 0.3333, 0.6667, 0.2221], ["Si", 0.3333, 0.1667, 0.2221], ["Si", 0.5, 0.5, 0.2221], ["Si", 0.6667, 0.8333, 0.2221], ["Si", 0.5, 1.0, 0.2221], ["Si", 0.6667, 0.3333, 0.2221], ["Si", 0.8333, 0.6667, 0.2221], ["Si", 0.8333, 0.1667, 0.2221], ["C", 0.1667, 0.6667, 0.236], ["C", 0.3333, 0.0, 0.236], ["C", 0.1667, 0.1667, 0.236], ["C", 0.3333, 0.5, 0.236], ["C", 0.5, 0.8333, 0.236], ["C", 0.5, 0.3333, 0.236], ["C", 0.6667, 0.6667, 0.236], ["C", 0.8333, 0.0, 0.236], ["C", 0.6667, 0.1667, 0.236], ["C", 0.8333, 0.5, 0.236], ["C", 0.0, 0.8333, 0.236], ["C", 0.0, 0.3333, 0.236], ["H", 0.1667, 0.6667, 0.2596], ["H", 0.3333, 0.0, 0.2596], ["H", 0.1667, 0.1667, 0.2596], ["H", 0.3333, 0.5, 0.2596], ["H", 0.5, 0.8333, 0.2596], ["H", 0.5, 0.3333, 0.2596], ["H", 0.6667, 0.6667, 0.2596], ["H", 0.8333, 0.0, 0.2596], ["H", 0.6667, 0.1667, 0.2596], ["H", 0.8333, 0.5, 0.2596], ["H", 0.0, 0.8333, 0.2596], ["H", 0.0, 0.3333, 0.2596], ["O", 0.6573, 0.3174, 0.9641], ["O", 0.61, 0.6667, 0.701], ["O", 0.6935, 0.8773, 0.9685], ["O", 0.5839, 0.2726, 0.757], ["O", 0.1674, 0.1726, 0.8408], ["O", 0.726, 0.1322, 0.7634], ["O", 0.3371, 0.6843, 0.9603], ["Ta", 0.2284, 0.574, 0.8746], ["Ga", 0.4614, 0.6391, 0.9382], ["O", 0.6839, 0.348, 0.6408], ["Ta", 0.8078, 0.9763, 0.935], ["O", 0.0147, 0.3868, 0.6886], ["Ta", 0.0276, 0.5693, 0.809], ["O", 0.0002, 0.0095, 0.9623], ["O", 0.5891, 0.5248, 0.7509], ["O", 0.3891, 0.5742, 0.8994], ["O", 0.7765, 0.0101, 0.7041], ["O", 0.3022, 0.3808, 0.7446], ["O", 0.9876, 0.7154, 0.7215], ["O", 0.8402, 0.666, 0.6399], ["O", 0.6393, 0.7496, 0.8592], ["Ta", 0.1971, 0.518, 0.669], ["O", 0.4385, 0.6857, 0.756], ["Ta", 0.3433, 0.8784, 0.6715], ["O", 0.3144, 0.1569, 0.9628], ["O", 0.9703, 0.6695, 0.9148], ["O", 0.84, 0.526, 0.6818], ["O", 0.1767, 0.1439, 0.9011], ["Ta", 0.3734, 0.2328, 0.8355], ["O", 0.198, 0.5973, 0.7922], ["Ta", 0.1543, 0.194, 0.7337], ["O", 0.7225, 0.1168, 0.8257], ["O", 0.4917, 0.8325, 0.6846], ["O", 0.8379, 0.1717, 0.9647], ["O", 0.1124, 0.3657, 0.8715], ["O", 0.1781, 0.3712, 0.6406], ["O", 0.0494, 0.9953, 0.7521], ["Ta", 0.7983, 0.6869, 0.9227], ["O", 0.682, 0.8492, 0.6404], ["Ga", 0.3608, 0.0815, 0.7708], ["Ga", 0.5205, 0.3952, 0.7817], ["O", 0.1565, 0.8186, 0.6399], ["O", 0.8296, 0.2005, 0.6416], ["O", 0.5027, 0.1455, 0.9081], ["O", 0.9065, 0.8888, 0.9128], ["O", 0.3426, 0.6238, 0.8413], ["O", 0.8211, 0.3194, 0.92], ["O", 0.4463, 0.0438, 0.6966], ["O", 0.8126, 0.6628, 0.9636], ["O", 0.5259, 0.5162, 0.641], ["O", 0.4657, 0.9809, 0.6391], ["Ta", 0.411, 0.6582, 0.7995], ["O", 0.5795, 0.3249, 0.8142], ["O", 0.3294, 0.2164, 0.7913], ["O", 0.8652, 0.0375, 0.863], ["Ta", 0.9844, 0.7459, 0.6769], ["O", 0.9644, 0.1722, 0.9169], ["Ga", 0.8164, 0.1594, 0.729], ["Ta", 0.996, 0.3483, 0.9365], ["O", 0.8695, 0.397, 0.7996], ["O", 0.514, 0.0208, 0.9645], ["O", 0.5672, 0.8348, 0.8104], ["O", 0.543, 0.3723, 0.6931], ["O", 0.4937, 0.521, 0.9625], ["O", 0.4592, 0.518, 0.8015], ["O", 0.2753, 0.7617, 0.893], ["Ta", 0.8475, 0.3504, 0.6686], ["O", 0.1852, 0.6878, 0.6848], ["O", 0.1505, 0.8128, 0.9658], ["O", 0.2406, 0.8881, 0.7595], ["O", 0.2252, 0.9268, 0.9165], ["O", 0.154, 0.1862, 0.6938], ["Ta", 0.6351, 0.17, 0.9357], ["O", 0.1229, 0.5256, 0.9156], ["O", 0.014, 0.0112, 0.6404], ["O", 0.3564, 0.074, 0.8542], ["Ga", 0.5387, 0.5719, 0.876], ["O", 0.003, 0.4968, 0.6398], ["Ta", 0.6758, 0.8456, 0.682], ["O", 0.3351, 0.1523, 0.7335], ["Ga", 0.3821, 0.9802, 0.8861], ["O", 0.3223, 0.6713, 0.6399], ["O", 0.3255, 0.5188, 0.6955], ["Ga", 0.175, 0.0554, 0.9357], ["O", 0.0739, 0.5858, 0.8487], ["Ta", 0.0493, 0.821, 0.7553], ["Ta", 0.1505, 0.7241, 0.9294], ["O", 0.6526, 0.7569, 0.9233], ["O", 0.1395, 0.3409, 0.9634], ["Ta", 0.4594, 0.5617, 0.7302], ["O", 0.5242, 0.9437, 0.8685], ["O", 0.0028, 0.5024, 0.9644], ["O", 0.6777, 0.0229, 0.9188], ["O", 0.4733, 0.048, 0.7956], ["Ga", 0.1728, 0.0816, 0.6643], ["Ta", 0.6628, 0.9314, 0.8482], ["Ta", 0.6684, 0.1967, 0.796], ["O", 0.7304, 0.2487, 0.7042], ["Ga", 0.6599, 0.4951, 0.662], ["O", 0.6686, 0.5431, 0.8983], ["Ta", 0.0599, 0.1687, 0.8742], ["Ta", 0.5272, 0.2247, 0.716], ["O", 0.9822, 0.7057, 0.791], ["O", 0.3325, 0.1671, 0.6409], ["O", 0.1739, 0.9278, 0.6856], ["O", 0.4375, 0.3941, 0.8585], ["O", 0.8738, 0.8254, 0.6841], ["O", 0.0042, 0.2292, 0.7397]]}, "structure_after_r2scan": {"lattice_angstrom": [[9.228, 5.328, 0.0], [-9.228, 5.328, 0.0], [0.0, 0.0, 45.341]], "sites_fractional": [["Si", 0.0003, 0.4989, 0.6035], ["Si", 0.164, 0.8293, 0.6034], ["Si", 0.0031, 0.0018, 0.6049], ["Si", 0.1687, 0.3369, 0.6045], ["Si", 0.3326, 0.6658, 0.6038], ["Si", 0.3326, 0.166, 0.6051], ["Si", 0.505, 0.5019, 0.6053], ["Si", 0.6693, 0.8345, 0.6044], ["Si", 0.493, 0.9949, 0.6037], ["Si", 0.6667, 0.332, 0.6038], ["Si", 0.8362, 0.6677, 0.6037], ["Si", 0.8323, 0.1691, 0.6052], ["C", 0.1662, 0.6646, 0.5898], ["C", 0.33, 0.9986, 0.5901], ["C", 0.168, 0.1696, 0.591], ["C", 0.3371, 0.5013, 0.591], ["C", 0.5007, 0.8321, 0.5908], ["C", 0.5006, 0.3328, 0.5912], ["C", 0.6693, 0.6685, 0.5907], ["C", 0.835, 0.0029, 0.5918], ["C", 0.6634, 0.1635, 0.5913], ["C", 0.8336, 0.499, 0.5903], ["C", 0.0003, 0.8339, 0.5902], ["C", 0.9997, 0.3324, 0.5905], ["Si", 0.1663, 0.666, 0.5485], ["Si", 0.3324, 0.9998, 0.5488], ["Si", 0.1669, 0.1673, 0.5492], ["Si", 0.3343, 0.5002, 0.5492], ["Si", 0.5, 0.8328, 0.549], ["Si", 0.4999, 0.3331, 0.5493], ["Si", 0.667, 0.667, 0.549], ["Si", 0.8339, 0.0009, 0.5494], ["Si", 0.6658, 0.1659, 0.5491], ["Si", 0.8334, 0.4998, 0.5487], ["Si", 0.0, 0.8335, 0.5488], ["Si", 0.9998, 0.3327, 0.5489], ["C", 0.1667, 0.5, 0.5351], ["C", 0.3333, 0.8333, 0.5351], ["C", 0.1667, 1.0, 0.5351], ["C", 0.3333, 0.3333, 0.5351], ["C", 0.5, 0.6667, 0.5351], ["C", 0.5, 0.1667, 0.5351], ["C", 0.6667, 0.5, 0.5351], ["C", 0.8333, 0.8333, 0.5351], ["C", 0.6667, 1.0, 0.5351], ["C", 0.8333, 0.3333, 0.5351], ["C", 0.0, 0.6667, 0.5351], ["C", 0.0, 0.1667, 0.5351], ["Si", 0.1667, 0.5, 0.4933], ["Si", 0.3333, 0.8333, 0.4933], ["Si", 0.1667, 1.0, 0.4933], ["Si", 0.3333, 0.3333, 0.4933], ["Si", 0.5, 0.6667, 0.4933], ["Si", 0.5, 0.1667, 0.4933], ["Si", 0.6667, 0.5, 0.4933], ["Si", 0.8333, 0.8333, 0.4933], ["Si", 0.6667, 1.0, 0.4933], ["Si", 0.8333, 0.3333, 0.4933], ["Si", 0.0, 0.6667, 0.4933], ["Si", 0.0, 0.1667, 0.4933], ["C", 0.1667, 0.6667, 0.4794], ["C", 0.3333, 0.0, 0.4794], ["C", 0.1667, 0.1667, 0.4794], ["C", 0.3333, 0.5, 0.4794], ["C", 0.5, 0.8333, 0.4794], ["C", 0.5, 0.3333, 0.4794], ["C", 0.6667, 0.6667, 0.4794], ["C", 0.8333, 0.0, 0.4794], ["C", 0.6667, 0.1667, 0.4794], ["C", 0.8333, 0.5, 0.4794], ["C", 0.0, 0.8333, 0.4794], ["C", 0.0, 0.3333, 0.4794], ["Si", 0.1667, 0.6667, 0.4378], ["Si", 0.3333, 0.0, 0.4378], ["Si", 0.1667, 0.1667, 0.4378], ["Si", 0.3333, 0.5, 0.4378], ["Si", 0.5, 0.8333, 0.4378], ["Si", 0.5, 0.3333, 0.4378], ["Si", 0.6667, 0.6667, 0.4378], ["Si", 0.8333, 0.0, 0.4378], ["Si", 0.6667, 0.1667, 0.4378], ["Si", 0.8333, 0.5, 0.4378], ["Si", 0.0, 0.8333, 0.4378], ["Si", 0.0, 0.3333, 0.4378], ["C", 1.0, 0.5, 0.424], ["C", 0.1667, 0.8333, 0.424], ["C", 0.0, 0.0, 0.424], ["C", 0.1667, 0.3333, 0.424], ["C", 0.3333, 0.6667, 0.424], ["C", 0.3333, 0.1667, 0.424], ["C", 0.5, 0.5, 0.424], ["C", 0.6667, 0.8333, 0.424], ["C", 0.5, 1.0, 0.424], ["C", 0.6667, 0.3333, 0.424], ["C", 0.8333, 0.6667, 0.424], ["C", 0.8333, 0.1667, 0.424], ["Si", 1.0, 0.5, 0.3823], ["Si", 0.1667, 0.8333, 0.3823], ["Si", 0.0, 0.0, 0.3823], ["Si", 0.1667, 0.3333, 0.3823], ["Si", 0.3333, 0.6667, 0.3823], ["Si", 0.3333, 0.1667, 0.3823], ["Si", 0.5, 0.5, 0.3823], ["Si", 0.6667, 0.8333, 0.3823], ["Si", 0.5, 1.0, 0.3823], ["Si", 0.6667, 0.3333, 0.3823], ["Si", 0.8333, 0.6667, 0.3823], ["Si", 0.8333, 0.1667, 0.3823], ["C", 0.1667, 0.6667, 0.3684], ["C", 0.3333, 0.0, 0.3684], ["C", 0.1667, 0.1667, 0.3684], ["C", 0.3333, 0.5, 0.3684], ["C", 0.5, 0.8333, 0.3684], ["C", 0.5, 0.3333, 0.3684], ["C", 0.6667, 0.6667, 0.3684], ["C", 0.8333, 0.0, 0.3684], ["C", 0.6667, 0.1667, 0.3684], ["C", 0.8333, 0.5, 0.3684], ["C", 0.0, 0.8333, 0.3684], ["C", 0.0, 0.3333, 0.3684], ["H", 0.1667, 0.6667, 0.3448], ["H", 0.3333, 0.0, 0.3448], ["H", 0.1667, 0.1667, 0.3448], ["H", 0.3333, 0.5, 0.3448], ["H", 0.5, 0.8333, 0.3448], ["H", 0.5, 0.3333, 0.3448], ["H", 0.6667, 0.6667, 0.3448], ["H", 0.8333, 0.0, 0.3448], ["H", 0.6667, 0.1667, 0.3448], ["H", 0.8333, 0.5, 0.3448], ["H", 0.0, 0.8333, 0.3448], ["H", 0.0, 0.3333, 0.3448], ["Si", 0.0015, 0.5009, 0.9999], ["Si", 0.1639, 0.8297, 0.0012], ["Si", 0.9996, 0.0008, 1.0], ["Si", 0.1631, 0.3323, 0.9999], ["Si", 0.3342, 0.668, 0.998], ["Si", 0.3288, 0.1629, 0.9984], ["Si", 0.4974, 0.5012, 0.9986], ["Si", 0.6698, 0.8379, 0.0031], ["Si", 0.5013, 0.0011, 0.0002], ["Si", 0.664, 0.3294, 0.9992], ["Si", 0.8292, 0.6642, 0.0003], ["Si", 0.8335, 0.167, 0.0021], ["C", 0.1683, 0.6659, 0.0137], ["C", 0.332, 0.9983, 0.0134], ["C", 0.1658, 0.1669, 0.0135], ["C", 0.3312, 0.5005, 0.0127], ["C", 0.4982, 0.8324, 0.0137], ["C", 0.4976, 0.3328, 0.012], ["C", 0.6648, 0.6662, 0.0141], ["C", 0.8369, 0.003, 0.0155], ["C", 0.6664, 0.1663, 0.0147], ["C", 0.8323, 0.4987, 0.0129], ["C", 0.9976, 0.8322, 0.0135], ["C", 0.999, 0.3346, 0.0145], ["Si", 0.1676, 0.6662, 0.0554], ["Si", 0.3332, 0.9999, 0.0552], ["Si", 0.1665, 0.1667, 0.0552], ["Si", 0.3329, 0.5003, 0.0549], ["Si", 0.4987, 0.8326, 0.0555], ["Si", 0.4992, 0.3331, 0.0546], ["Si", 0.6661, 0.6659, 0.0556], ["Si", 0.8347, 0.001, 0.0563], ["Si", 0.6665, 0.1667, 0.0558], ["Si", 0.833, 0.4993, 0.0551], ["Si", 0.9993, 0.8333, 0.0554], ["Si", 0.9998, 0.3337, 0.0558], ["C", 0.1667, 0.5, 0.0693], ["C", 0.3333, 0.8333, 0.0693], ["C", 0.1667, 1.0, 0.0693], ["C", 0.3333, 0.3333, 0.0693], ["C", 0.5, 0.6667, 0.0693], ["C", 0.5, 0.1667, 0.0693], ["C", 0.6667, 0.5, 0.0693], ["C", 0.8333, 0.8333, 0.0693], ["C", 0.6667, 1.0, 0.0693], ["C", 0.8333, 0.3333, 0.0693], ["C", 0.0, 0.6667, 0.0693], ["C", 0.0, 0.1667, 0.0693], ["Si", 0.1667, 0.5, 0.1111], ["Si", 0.3333, 0.8333, 0.1111], ["Si", 0.1667, 1.0, 0.1111], ["Si", 0.3333, 0.3333, 0.1111], ["Si", 0.5, 0.6667, 0.1111], ["Si", 0.5, 0.1667, 0.1111], ["Si", 0.6667, 0.5, 0.1111], ["Si", 0.8333, 0.8333, 0.1111], ["Si", 0.6667, 1.0, 0.1111], ["Si", 0.8333, 0.3333, 0.1111], ["Si", 0.0, 0.6667, 0.1111], ["Si", 0.0, 0.1667, 0.1111], ["C", 0.1667, 0.6667, 0.125], ["C", 0.3333, 0.0, 0.125], ["C", 0.1667, 0.1667, 0.125], ["C", 0.3333, 0.5, 0.125], ["C", 0.5, 0.8333, 0.125], ["C", 0.5, 0.3333, 0.125], ["C", 0.6667, 0.6667, 0.125], ["C", 0.8333, 0.0, 0.125], ["C", 0.6667, 0.1667, 0.125], ["C", 0.8333, 0.5, 0.125], ["C", 0.0, 0.8333, 0.125], ["C", 0.0, 0.3333, 0.125], ["Si", 0.1667, 0.6667, 0.1666], ["Si", 0.3333, 0.0, 0.1666], ["Si", 0.1667, 0.1667, 0.1666], ["Si", 0.3333, 0.5, 0.1666], ["Si", 0.5, 0.8333, 0.1666], ["Si", 0.5, 0.3333, 0.1666], ["Si", 0.6667, 0.6667, 0.1666], ["Si", 0.8333, 0.0, 0.1666], ["Si", 0.6667, 0.1667, 0.1666], ["Si", 0.8333, 0.5, 0.1666], ["Si", 0.0, 0.8333, 0.1666], ["Si", 0.0, 0.3333, 0.1666], ["C", 1.0, 0.5, 0.1804], ["C", 0.1667, 0.8333, 0.1804], ["C", 0.0, 0.0, 0.1804], ["C", 0.1667, 0.3333, 0.1804], ["C", 0.3333, 0.6667, 0.1804], ["C", 0.3333, 0.1667, 0.1804], ["C", 0.5, 0.5, 0.1804], ["C", 0.6667, 0.8333, 0.1804], ["C", 0.5, 1.0, 0.1804], ["C", 0.6667, 0.3333, 0.1804], ["C", 0.8333, 0.6667, 0.1804], ["C", 0.8333, 0.1667, 0.1804], ["Si", 1.0, 0.5, 0.2221], ["Si", 0.1667, 0.8333, 0.2221], ["Si", 0.0, 0.0, 0.2221], ["Si", 0.1667, 0.3333, 0.2221], ["Si", 0.3333, 0.6667, 0.2221], ["Si", 0.3333, 0.1667, 0.2221], ["Si", 0.5, 0.5, 0.2221], ["Si", 0.6667, 0.8333, 0.2221], ["Si", 0.5, 1.0, 0.2221], ["Si", 0.6667, 0.3333, 0.2221], ["Si", 0.8333, 0.6667, 0.2221], ["Si", 0.8333, 0.1667, 0.2221], ["C", 0.1667, 0.6667, 0.236], ["C", 0.3333, 0.0, 0.236], ["C", 0.1667, 0.1667, 0.236], ["C", 0.3333, 0.5, 0.236], ["C", 0.5, 0.8333, 0.236], ["C", 0.5, 0.3333, 0.236], ["C", 0.6667, 0.6667, 0.236], ["C", 0.8333, 0.0, 0.236], ["C", 0.6667, 0.1667, 0.236], ["C", 0.8333, 0.5, 0.236], ["C", 0.0, 0.8333, 0.236], ["C", 0.0, 0.3333, 0.236], ["H", 0.1667, 0.6667, 0.2596], ["H", 0.3333, 0.0, 0.2596], ["H", 0.1667, 0.1667, 0.2596], ["H", 0.3333, 0.5, 0.2596], ["H", 0.5, 0.8333, 0.2596], ["H", 0.5, 0.3333, 0.2596], ["H", 0.6667, 0.6667, 0.2596], ["H", 0.8333, 0.0, 0.2596], ["H", 0.6667, 0.1667, 0.2596], ["H", 0.8333, 0.5, 0.2596], ["H", 0.0, 0.8333, 0.2596], ["H", 0.0, 0.3333, 0.2596], ["O", 0.6599, 0.3097, 0.9635], ["O", 0.6054, 0.6494, 0.701], ["O", 0.688, 0.8652, 0.9681], ["O", 0.5758, 0.231, 0.7573], ["O", 0.1731, 0.1399, 0.8422], ["O", 0.7303, 0.1065, 0.7644], ["O", 0.3372, 0.6764, 0.9598], ["Ta", 0.2322, 0.5474, 0.8748], ["Ga", 0.4703, 0.6312, 0.9379], ["O", 0.6808, 0.3405, 0.6407], ["Ta", 0.8122, 0.9554, 0.9353], ["O", 0.0109, 0.3758, 0.6887], ["Ta", 0.0356, 0.5389, 0.8086], ["O", 0.9937, 0.9978, 0.9631], ["O", 0.5777, 0.4766, 0.7492], ["O", 0.3979, 0.5535, 0.8998], ["O", 0.7656, 0.9934, 0.7039], ["O", 0.2897, 0.3584, 0.7452], ["O", 0.989, 0.7018, 0.7208], ["O", 0.8404, 0.6607, 0.6399], ["O", 0.648, 0.717, 0.8592], ["Ta", 0.194, 0.5054, 0.6691], ["O", 0.4505, 0.6565, 0.7568], ["Ta", 0.3348, 0.864, 0.6707], ["O", 0.3124, 0.1463, 0.963], ["O", 0.9796, 0.6486, 0.9157], ["O", 0.831, 0.5152, 0.6821], ["O", 0.1819, 0.1165, 0.9024], ["Ta", 0.377, 0.1985, 0.8365], ["O", 0.2062, 0.5619, 0.7928], ["Ta", 0.1473, 0.1694, 0.7343], ["O", 0.7246, 0.0829, 0.827], ["O", 0.4828, 0.8167, 0.6849], ["O", 0.8394, 0.1689, 0.9652], ["O", 0.1251, 0.3389, 0.872], ["O", 0.1753, 0.3619, 0.6405], ["O", 0.0526, 0.9735, 0.7542], ["Ta", 0.8101, 0.6683, 0.9228], ["O", 0.6773, 0.8411, 0.6407], ["Ga", 0.3719, 0.0585, 0.7701], ["Ga", 0.5241, 0.3631, 0.7825], ["O", 0.1558, 0.8126, 0.6396], ["O", 0.8273, 0.1936, 0.6416], ["O", 0.5106, 0.1249, 0.9071], ["O", 0.9188, 0.8711, 0.9135], ["O", 0.3502, 0.5901, 0.842], ["O", 0.8274, 0.3087, 0.9199], ["O", 0.4437, 0.0322, 0.696], ["O", 0.816, 0.655, 0.964], ["O", 0.5235, 0.5101, 0.6411], ["O", 0.4625, 0.9728, 0.6393], ["Ta", 0.4187, 0.6263, 0.8003], ["O", 0.5884, 0.2945, 0.8145], ["O", 0.3354, 0.1865, 0.7926], ["O", 0.8701, 0.0077, 0.8641], ["Ta", 0.9783, 0.7356, 0.6764], ["O", 0.9702, 0.1554, 0.9169], ["Ga", 0.8108, 0.144, 0.7287], ["Ta", 0.9978, 0.3276, 0.9369], ["O", 0.8766, 0.3654, 0.8004], ["O", 0.5159, 0.0126, 0.9645], ["O", 0.5725, 0.8041, 0.8112], ["O", 0.5325, 0.3563, 0.6926], ["O", 0.495, 0.5135, 0.9629], ["O", 0.4733, 0.4906, 0.8023], ["O", 0.2806, 0.7334, 0.8947], ["Ta", 0.8442, 0.3417, 0.6684], ["O", 0.1819, 0.6749, 0.6848], ["O", 0.1485, 0.8101, 0.9652], ["O", 0.2509, 0.8706, 0.7561], ["O", 0.2382, 0.9029, 0.9174], ["O", 0.1498, 0.1686, 0.6945], ["Ta", 0.6418, 0.1593, 0.9359], ["O", 0.1278, 0.501, 0.9155], ["O", 0.0117, 0.0016, 0.6404], ["O", 0.3621, 0.0392, 0.8546], ["Ga", 0.5422, 0.5405, 0.8768], ["O", 0.9997, 0.4906, 0.6403], ["Ta", 0.6648, 0.829, 0.682], ["O", 0.3328, 0.1383, 0.734], ["Ga", 0.3901, 0.9512, 0.8873], ["O", 0.3189, 0.6644, 0.6402], ["O", 0.3199, 0.5025, 0.6959], ["Ga", 0.1807, 0.0251, 0.9367], ["O", 0.0852, 0.5609, 0.8486], ["Ta", 0.0576, 0.8011, 0.7551], ["Ta", 0.1586, 0.6991, 0.9318], ["O", 0.6644, 0.7448, 0.9229], ["O", 0.1409, 0.3296, 0.9642], ["Ta", 0.4564, 0.5304, 0.7297], ["O", 0.5295, 0.908, 0.8701], ["O", 0.0184, 0.5049, 0.9635], ["O", 0.6879, 0.013, 0.9198], ["O", 0.4747, 0.0161, 0.7965], ["Ga", 0.1711, 0.0712, 0.6639], ["Ta", 0.6681, 0.8985, 0.8492], ["Ta", 0.6707, 0.1645, 0.7976], ["O", 0.7285, 0.2381, 0.7045], ["Ga", 0.6522, 0.4826, 0.6623], ["O", 0.673, 0.5203, 0.9002], ["Ta", 0.0655, 0.1398, 0.8756], ["Ta", 0.5212, 0.2091, 0.7155], ["O", 0.9996, 0.6801, 0.7901], ["O", 0.3308, 0.1627, 0.6409], ["O", 0.1713, 0.9168, 0.6855], ["O", 0.4467, 0.3615, 0.8593], ["O", 0.871, 0.8155, 0.6852], ["O", 0.9962, 0.2038, 0.7394]]}, "definitions": "The barrier for holes is the channel's valence edge less the insulator's, and that for electrons is the insulator's conduction edge less the channel's. By our own rule, the glass's valence edge passes over one filled level for every 20 anions, which in oxides usually puts it 0.2 to 0.7 eV under the highest, and with nitrogen can put it further. Its conduction edge passes over up to as many empty levels that are spread over fewer than ten atoms.", "run_times": ["r²SCAN and HSE06 on the channel's crystal (8 atoms): 8 s on 16 vCPUs (Intel Xeon).", "melt, quench and vibrations of the glass with PET-MAD, 6 runs (96 atoms): 1,334 to 1,470 s each on 4 vCPUs (AMD EPYC).", "r²SCAN relaxation of the glass in the DFT code, 6 runs (96 atoms): 262 to 1,346 s each on 16 vCPUs (Intel Xeon).", "levels of the glass in the DFT code, once with HSE06 and twice with dielectric-dependent PBE0, 6 runs (96 atoms): 199 to 404 s each on 16 vCPUs (AMD EPYC).", "melt and quench of the insulator on the channel with PET-MAD, 10 runs (276 atoms): 1,074 to 2,753 s each on 16 vCPUs (AMD EPYC).", "r²SCAN relaxation of the stack in the DFT code, 10 runs (372 atoms): 170 to 690 s each on 16 vCPUs (AMD EPYC, Intel Xeon)."]}